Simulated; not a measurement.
{"formula": "Tm3Co2Ge4", "space_group": "C2/m", "property": "Bader charges", "method": {"name": "r²SCAN, with Bader's analysis of the density", "program": "our DFT code", "known_error": "In our tests on ten compounds of lanthanides with 4f in the core, our DFT code's charge on the lanthanide was 0.03 to 0.08 e higher than VASP's, and no other element's differed by more."}, "notes": ["Sites are numbered by element in the order of the structure's list, and are given only where an element's atoms differ by 0.05 e or more.", "A Bader charge is not an oxidation state: in a salt it's usually smaller, and in an alloy it also counts how the atoms share the space.", "Our own script averages the atoms' charges, and gives any maximum of the density on a bond between two like atoms of a non-metal or metalloid to those atoms.", "Electrons between the atoms, as in an electride, count as an atom's unless the density has a maximum there.", "The remaining notes are on the crystal's structure and ground state.", "Tm is calculated as trivalent, with its 4f electrons held in the core, so their moment and levels are left out. Its PAW file is pslibrary's, regenerated with an added f projector that was set by agreement with VASP.", "r²SCAN puts the magnetic metals Cr, Fe and Co too low in energy beside many of their compounds, so one that has been made can seem unstable, most of all where that element is among its competing phases.", "r²SCAN can give a metal moments that are too large, or that the real one lacks, and can choose the wrong order."], "structure": {"cell": {"a": 10.43, "b": 4.122, "c": 7.924, "beta": 108.05}, "sites": [["Tm", "2a", 0, 0, 0], ["Tm", "4i", 0.3734, 0, 0.3089], ["Co", "4i", 0.312, 0, 0.6327], ["Ge", "4i", 0.0937, 0, 0.3999], ["Ge", "4i", 0.2913, 0, 0.9216]], "relaxed_in": "r²SCAN", "starting_structure": "a calculated one from the Open Quantum Materials Database"}, "values": {"mean_charges_e": {"Tm": 1.55, "Co": -0.4, "Ge": -0.97}, "charges_of_unlike_sites_e": {"Ge1": -0.87, "Ge2": -1.06}, "mean_basin_volumes_Å3": {"Tm": 15.5, "Co": 14.4, "Ge": 21.7}}, "ground_state": {"method": "r²SCAN", "program": "our DFT code", "energy_above_hull_meV_per_atom": 1, "magnetic_order_without_4f_moments": "antiferromagnetic"}, "run_times": {"this_property": ["Our DFT code, r²SCAN single point with Bader charges (18 atoms, 288 k-points, spin-polarised): 4.2 min on 16 vCPUs (AMD EPYC)."]}}